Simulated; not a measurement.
{"series": "A molecule breaks one of a surface atom's bonds (the proton's relay: none; the surface: Ge(111), with one H on each top Ge atom; the site: 1; the bond: to *Ge (a back bond); the atom's end groups: H₂Cl; the atom's bonds to the solid: 1; the added atom: Si)", "what_changes": "the etchant", "about": "These values are gathered from the members' own records, and the series may have further members that aren't given here. A pair of members is compared in the methods that have both. The methods disagree on it if two put it in opposite orders, each by more than any stated margin, and it's otherwise too close to tell if one is within that margin. Signs are counted likewise. A percentage is null where the mean size is within the margin. Agreement between methods doesn't show that they're right.", "quantities": [{"quantity": "the barrier from the lowest earlier minimum on the surface to the saddle, in eV", "methods_and_checks": ["Plane-wave PAW DFT on slabs in VASP 6.6.1, with no zero-point terms. A learned potential proposed the structures, r²SCAN+rVV10 converged them, and any other method is a single point on those. Where 17 saddles from the same search were set against experiments, mostly for small molecules on silicon and metals, r²SCAN+rVV10's energy from the gas was off by 0.38 eV on average (70% of their mean size), and too low in 16. Against seven measured activation energies of eliminations from silanes, halodisilanes and germanes in the gas, r²SCAN+rVV10 with zero-point terms was off by 0.18 eV on average (8%), and missed our mark on the changes between like reactions (0.28 eV off, or about 100% of their mean size). On those molecules ωB97M-V (7%) and CCSD(T) (5%) met our marks. The highest step of one atom's removal didn't predict the measured activation energies of eight whole etches of Si and SiO₂, and missed our mark. Three of those, all by halogens or their atoms, had a stage for which no path to a stable product was found, and the other five were off by 0.8 eV on average (about 80%). These checks, and any counts of repeated searches, are from calculations in our DFT code, another code. The quickest 26 of 28 steps that were searched afresh in both codes had the same sort of outcome, though in one a search found only a part of the path. Their r²SCAN+rVV10 barriers and other energies differed by a mean 0.018 eV (under 2%), and by at most 0.05 eV but for two reaction energies (0.13 and 0.28 eV), whose searches probably found different products. The other 2 weren't compared. RPBE has no dispersion term, so can put a state that dispersion binds, as it does a large adsorbed molecule, far too high. The methods' agreement is therefore also counted without it. A value “on a cluster” is a hybrid's on the slab, corrected to the named method on a cluster that is cut from it, and so isn't independent of that hybrid's."], "members": [{"member": "HCl", "r²SCAN+rVV10": 1.4, "CCSD(T) on a cluster": 1.74, "HSE06-D3(BJ)": 1.52, "rev-vdW-DF2": 1.34, "RPBE": 1.6, "ωB97M-V on a cluster": 1.66}, {"member": "HF", "r²SCAN+rVV10": 1.48, "CCSD(T) on a cluster": 1.81, "HSE06-D3(BJ)": 1.65, "rev-vdW-DF2": 1.44, "RPBE": 1.57, "ωB97M-V on a cluster": 1.68}, {"member": "H₂O", "r²SCAN+rVV10": 1.13, "CCSD(T) on a cluster": 1.33, "HSE06-D3(BJ)": 1.24, "rev-vdW-DF2": 1.05, "RPBE": 1.17, "ωB97M-V on a cluster": 1.26}], "agreement": {"margin": 0.03, "all methods but CCSD(T) on a cluster and RPBE and ωB97M-V on a cluster": {"on_each_member's_sign": {"agree": 3, "disagree": 0}, "on_each_pair's_order": {"agree": 3, "disagree": 0}}, "all methods": {"on_each_member's_sign": {"agree": 3, "disagree": 0}, "on_each_pair's_order": {"agree": 2, "disagree": 0, "too_close_to_tell": 1}}, "HSE06-D3(BJ) against r²SCAN+rVV10": {"on_each_member's_sign": {"agree": 3, "disagree": 0}, "on_each_pair's_order": {"agree": 3, "disagree": 0}, "mean_difference": 0.133, "mean_absolute_difference_as_percent_of_the_mean_size": 10.0, "mean_absolute_difference_in_changes_between_members_as_percent_of_their_mean_size": 17.1}, "rev-vdW-DF2 against r²SCAN+rVV10": {"on_each_member's_sign": {"agree": 3, "disagree": 0}, "on_each_pair's_order": {"agree": 3, "disagree": 0}, "mean_difference": -0.06, "mean_absolute_difference_as_percent_of_the_mean_size": 4.5, "mean_absolute_difference_in_changes_between_members_as_percent_of_their_mean_size": 11.4}, "CCSD(T) on a cluster against r²SCAN+rVV10": {"on_each_member's_sign": {"agree": 3, "disagree": 0}, "on_each_pair's_order": {"agree": 3, "disagree": 0}, "mean_difference": 0.29, "mean_absolute_difference_as_percent_of_the_mean_size": 21.7, "mean_absolute_difference_in_changes_between_members_as_percent_of_their_mean_size": 40.0}, "RPBE against r²SCAN+rVV10": {"on_each_member's_sign": {"agree": 3, "disagree": 0}, "on_each_pair's_order": {"agree": 2, "disagree": 0, "too_close_to_tell": 1}, "mean_difference": 0.11, "mean_absolute_difference_as_percent_of_the_mean_size": 8.2, "mean_absolute_difference_in_changes_between_members_as_percent_of_their_mean_size": 45.7}, "ωB97M-V on a cluster against r²SCAN+rVV10": {"on_each_member's_sign": {"agree": 3, "disagree": 0}, "on_each_pair's_order": {"agree": 2, "disagree": 0, "too_close_to_tell": 1}, "mean_difference": 0.197, "mean_absolute_difference_as_percent_of_the_mean_size": 14.7, "mean_absolute_difference_in_changes_between_members_as_percent_of_their_mean_size": 37.1}}}, {"quantity": "the largest rise on the whole way from the reactants to the products, any desorption included, in eV", "methods_and_checks": ["Plane-wave PAW DFT on slabs in VASP 6.6.1, with no zero-point terms. A learned potential proposed the structures, r²SCAN+rVV10 converged them, and any other method is a single point on those. Where 17 saddles from the same search were set against experiments, mostly for small molecules on silicon and metals, r²SCAN+rVV10's energy from the gas was off by 0.38 eV on average (70% of their mean size), and too low in 16. Against seven measured activation energies of eliminations from silanes, halodisilanes and germanes in the gas, r²SCAN+rVV10 with zero-point terms was off by 0.18 eV on average (8%), and missed our mark on the changes between like reactions (0.28 eV off, or about 100% of their mean size). On those molecules ωB97M-V (7%) and CCSD(T) (5%) met our marks. The highest step of one atom's removal didn't predict the measured activation energies of eight whole etches of Si and SiO₂, and missed our mark. Three of those, all by halogens or their atoms, had a stage for which no path to a stable product was found, and the other five were off by 0.8 eV on average (about 80%). These checks, and any counts of repeated searches, are from calculations in our DFT code, another code. The quickest 26 of 28 steps that were searched afresh in both codes had the same sort of outcome, though in one a search found only a part of the path. Their r²SCAN+rVV10 barriers and other energies differed by a mean 0.018 eV (under 2%), and by at most 0.05 eV but for two reaction energies (0.13 and 0.28 eV), whose searches probably found different products. The other 2 weren't compared. RPBE has no dispersion term, so can put a state that dispersion binds, as it does a large adsorbed molecule, far too high. The methods' agreement is therefore also counted without it. A value “on a cluster” is a hybrid's on the slab, corrected to the named method on a cluster that is cut from it, and so isn't independent of that hybrid's."], "members": [{"member": "HCl", "r²SCAN+rVV10": 1.4, "CCSD(T) on a cluster": 1.74, "HSE06-D3(BJ)": 1.52, "rev-vdW-DF2": 1.34, "RPBE": 1.6, "ωB97M-V on a cluster": 1.66}, {"member": "HF", "r²SCAN+rVV10": 1.48, "CCSD(T) on a cluster": 1.81, "HSE06-D3(BJ)": 1.65, "rev-vdW-DF2": 1.44, "RPBE": 1.57, "ωB97M-V on a cluster": 1.68}, {"member": "H₂O", "r²SCAN+rVV10": 1.13, "CCSD(T) on a cluster": 1.33, "HSE06-D3(BJ)": 1.24, "rev-vdW-DF2": 1.05, "RPBE": 1.2, "ωB97M-V on a cluster": 1.26}], "agreement": {"margin": 0.03, "all methods but CCSD(T) on a cluster and RPBE and ωB97M-V on a cluster": {"on_each_member's_sign": {"agree": 3, "disagree": 0}, "on_each_pair's_order": {"agree": 3, "disagree": 0}}, "all methods": {"on_each_member's_sign": {"agree": 3, "disagree": 0}, "on_each_pair's_order": {"agree": 2, "disagree": 0, "too_close_to_tell": 1}}, "HSE06-D3(BJ) against r²SCAN+rVV10": {"on_each_member's_sign": {"agree": 3, "disagree": 0}, "on_each_pair's_order": {"agree": 3, "disagree": 0}, "mean_difference": 0.133, "mean_absolute_difference_as_percent_of_the_mean_size": 10.0, "mean_absolute_difference_in_changes_between_members_as_percent_of_their_mean_size": 17.1}, "rev-vdW-DF2 against r²SCAN+rVV10": {"on_each_member's_sign": {"agree": 3, "disagree": 0}, "on_each_pair's_order": {"agree": 3, "disagree": 0}, "mean_difference": -0.06, "mean_absolute_difference_as_percent_of_the_mean_size": 4.5, "mean_absolute_difference_in_changes_between_members_as_percent_of_their_mean_size": 11.4}, "CCSD(T) on a cluster against r²SCAN+rVV10": {"on_each_member's_sign": {"agree": 3, "disagree": 0}, "on_each_pair's_order": {"agree": 3, "disagree": 0}, "mean_difference": 0.29, "mean_absolute_difference_as_percent_of_the_mean_size": 21.7, "mean_absolute_difference_in_changes_between_members_as_percent_of_their_mean_size": 40.0}, "RPBE against r²SCAN+rVV10": {"on_each_member's_sign": {"agree": 3, "disagree": 0}, "on_each_pair's_order": {"agree": 2, "disagree": 0, "too_close_to_tell": 1}, "mean_difference": 0.12, "mean_absolute_difference_as_percent_of_the_mean_size": 9.0, "mean_absolute_difference_in_changes_between_members_as_percent_of_their_mean_size": 37.1}, "ωB97M-V on a cluster against r²SCAN+rVV10": {"on_each_member's_sign": {"agree": 3, "disagree": 0}, "on_each_pair's_order": {"agree": 2, "disagree": 0, "too_close_to_tell": 1}, "mean_difference": 0.197, "mean_absolute_difference_as_percent_of_the_mean_size": 14.7, "mean_absolute_difference_in_changes_between_members_as_percent_of_their_mean_size": 37.1}}}, {"quantity": "the saddle's energy from the gas, in eV", "methods_and_checks": ["Plane-wave PAW DFT on slabs in VASP 6.6.1, with no zero-point terms. A learned potential proposed the structures, r²SCAN+rVV10 converged them, and any other method is a single point on those. Where 17 saddles from the same search were set against experiments, mostly for small molecules on silicon and metals, r²SCAN+rVV10's energy from the gas was off by 0.38 eV on average (70% of their mean size), and too low in 16. Against seven measured activation energies of eliminations from silanes, halodisilanes and germanes in the gas, r²SCAN+rVV10 with zero-point terms was off by 0.18 eV on average (8%), and missed our mark on the changes between like reactions (0.28 eV off, or about 100% of their mean size). On those molecules ωB97M-V (7%) and CCSD(T) (5%) met our marks. The highest step of one atom's removal didn't predict the measured activation energies of eight whole etches of Si and SiO₂, and missed our mark. Three of those, all by halogens or their atoms, had a stage for which no path to a stable product was found, and the other five were off by 0.8 eV on average (about 80%). These checks, and any counts of repeated searches, are from calculations in our DFT code, another code. The quickest 26 of 28 steps that were searched afresh in both codes had the same sort of outcome, though in one a search found only a part of the path. Their r²SCAN+rVV10 barriers and other energies differed by a mean 0.018 eV (under 2%), and by at most 0.05 eV but for two reaction energies (0.13 and 0.28 eV), whose searches probably found different products. The other 2 weren't compared. RPBE has no dispersion term, so can put a state that dispersion binds, as it does a large adsorbed molecule, far too high. The methods' agreement is therefore also counted without it. A value “on a cluster” is a hybrid's on the slab, corrected to the named method on a cluster that is cut from it, and so isn't independent of that hybrid's."], "members": [{"member": "HCl", "r²SCAN+rVV10": 1.19, "CCSD(T) on a cluster": 1.53, "HSE06-D3(BJ)": 1.28, "rev-vdW-DF2": 1.12, "RPBE": 1.63, "ωB97M-V on a cluster": 1.45}, {"member": "HF", "r²SCAN+rVV10": 1.23, "CCSD(T) on a cluster": 1.63, "HSE06-D3(BJ)": 1.43, "rev-vdW-DF2": 1.21, "RPBE": 1.52, "ωB97M-V on a cluster": 1.48}, {"member": "H₂O", "r²SCAN+rVV10": 0.94, "CCSD(T) on a cluster": 1.18, "HSE06-D3(BJ)": 1.06, "rev-vdW-DF2": 0.88, "RPBE": 1.2, "ωB97M-V on a cluster": 1.08}], "agreement": {"margin": 0.03, "all methods but CCSD(T) on a cluster and RPBE and ωB97M-V on a cluster": {"on_each_member's_sign": {"agree": 3, "disagree": 0}, "on_each_pair's_order": {"agree": 3, "disagree": 0}}, "all methods": {"on_each_member's_sign": {"agree": 3, "disagree": 0}, "on_each_pair's_order": {"agree": 2, "disagree": 1}}, "HSE06-D3(BJ) against r²SCAN+rVV10": {"on_each_member's_sign": {"agree": 3, "disagree": 0}, "on_each_pair's_order": {"agree": 3, "disagree": 0}, "mean_difference": 0.137, "mean_absolute_difference_as_percent_of_the_mean_size": 12.2, "mean_absolute_difference_in_changes_between_members_as_percent_of_their_mean_size": 37.9}, "rev-vdW-DF2 against r²SCAN+rVV10": {"on_each_member's_sign": {"agree": 3, "disagree": 0}, "on_each_pair's_order": {"agree": 3, "disagree": 0}, "mean_difference": -0.05, "mean_absolute_difference_as_percent_of_the_mean_size": 4.5, "mean_absolute_difference_in_changes_between_members_as_percent_of_their_mean_size": 17.2}, "CCSD(T) on a cluster against r²SCAN+rVV10": {"on_each_member's_sign": {"agree": 3, "disagree": 0}, "on_each_pair's_order": {"agree": 3, "disagree": 0}, "mean_difference": 0.327, "mean_absolute_difference_as_percent_of_the_mean_size": 29.2, "mean_absolute_difference_in_changes_between_members_as_percent_of_their_mean_size": 55.2}, "RPBE against r²SCAN+rVV10": {"on_each_member's_sign": {"agree": 3, "disagree": 0}, "on_each_pair's_order": {"agree": 2, "disagree": 1}, "mean_difference": 0.33, "mean_absolute_difference_as_percent_of_the_mean_size": 29.5, "mean_absolute_difference_in_changes_between_members_as_percent_of_their_mean_size": 62.1}, "ωB97M-V on a cluster against r²SCAN+rVV10": {"on_each_member's_sign": {"agree": 3, "disagree": 0}, "on_each_pair's_order": {"agree": 2, "disagree": 0, "too_close_to_tell": 1}, "mean_difference": 0.217, "mean_absolute_difference_as_percent_of_the_mean_size": 19.3, "mean_absolute_difference_in_changes_between_members_as_percent_of_their_mean_size": 41.4}}}, {"quantity": "the adsorption energy, in eV", "methods_and_checks": ["Plane-wave PAW DFT on slabs in VASP 6.6.1, with no zero-point terms. A learned potential proposed the structures, r²SCAN+rVV10 converged them, and any other method is a single point on those. Where 17 saddles from the same search were set against experiments, mostly for small molecules on silicon and metals, r²SCAN+rVV10's energy from the gas was off by 0.38 eV on average (70% of their mean size), and too low in 16. Against seven measured activation energies of eliminations from silanes, halodisilanes and germanes in the gas, r²SCAN+rVV10 with zero-point terms was off by 0.18 eV on average (8%), and missed our mark on the changes between like reactions (0.28 eV off, or about 100% of their mean size). On those molecules ωB97M-V (7%) and CCSD(T) (5%) met our marks. The highest step of one atom's removal didn't predict the measured activation energies of eight whole etches of Si and SiO₂, and missed our mark. Three of those, all by halogens or their atoms, had a stage for which no path to a stable product was found, and the other five were off by 0.8 eV on average (about 80%). These checks, and any counts of repeated searches, are from calculations in our DFT code, another code. The quickest 26 of 28 steps that were searched afresh in both codes had the same sort of outcome, though in one a search found only a part of the path. Their r²SCAN+rVV10 barriers and other energies differed by a mean 0.018 eV (under 2%), and by at most 0.05 eV but for two reaction energies (0.13 and 0.28 eV), whose searches probably found different products. The other 2 weren't compared. RPBE has no dispersion term, so can put a state that dispersion binds, as it does a large adsorbed molecule, far too high. The methods' agreement is therefore also counted without it. A value “on a cluster” is a hybrid's on the slab, corrected to the named method on a cluster that is cut from it, and so isn't independent of that hybrid's."], "members": [{"member": "HCl", "r²SCAN+rVV10": -0.21, "CCSD(T) on a cluster": -0.2, "HSE06-D3(BJ)": -0.25, "rev-vdW-DF2": -0.22, "RPBE": 0.02, "ωB97M-V on a cluster": -0.21}, {"member": "HF", "r²SCAN+rVV10": -0.25, "CCSD(T) on a cluster": -0.18, "HSE06-D3(BJ)": -0.22, "rev-vdW-DF2": -0.23, "RPBE": -0.04, "ωB97M-V on a cluster": -0.2}, {"member": "H₂O", "r²SCAN+rVV10": -0.19, "CCSD(T) on a cluster": -0.16, "HSE06-D3(BJ)": -0.18, "rev-vdW-DF2": -0.18, "RPBE": 0.03, "ωB97M-V on a cluster": -0.17}], "agreement": {"margin": 0.03, "all methods but CCSD(T) on a cluster and RPBE and ωB97M-V on a cluster": {"on_each_member's_sign": {"agree": 3, "disagree": 0}, "on_each_pair's_order": {"agree": 1, "disagree": 0, "too_close_to_tell": 2}}, "all methods": {"on_each_member's_sign": {"agree": 1, "disagree": 0, "too_close_to_tell": 2}, "on_each_pair's_order": {"agree": 0, "disagree": 0, "too_close_to_tell": 3}}, "HSE06-D3(BJ) against r²SCAN+rVV10": {"on_each_member's_sign": {"agree": 3, "disagree": 0}, "on_each_pair's_order": {"agree": 1, "disagree": 0, "too_close_to_tell": 2}, "mean_difference": 0.0, "mean_absolute_difference_as_percent_of_the_mean_size": 12.3, "mean_absolute_difference_in_changes_between_members_as_percent_of_their_mean_size": 116.7}, "rev-vdW-DF2 against r²SCAN+rVV10": {"on_each_member's_sign": {"agree": 3, "disagree": 0}, "on_each_pair's_order": {"agree": 1, "disagree": 0, "too_close_to_tell": 2}, "mean_difference": 0.00667, "mean_absolute_difference_as_percent_of_the_mean_size": 6.2, "mean_absolute_difference_in_changes_between_members_as_percent_of_their_mean_size": 50.0}, "CCSD(T) on a cluster against r²SCAN+rVV10": {"on_each_member's_sign": {"agree": 3, "disagree": 0}, "on_each_pair's_order": {"agree": 0, "disagree": 0, "too_close_to_tell": 3}, "mean_difference": 0.0367, "mean_absolute_difference_as_percent_of_the_mean_size": 16.9, "mean_absolute_difference_in_changes_between_members_as_percent_of_their_mean_size": 100.0}, "RPBE against r²SCAN+rVV10": {"on_each_member's_sign": {"agree": 1, "disagree": 0, "too_close_to_tell": 2}, "on_each_pair's_order": {"agree": 2, "disagree": 0, "too_close_to_tell": 1}, "mean_difference": 0.22, "mean_absolute_difference_as_percent_of_the_mean_size": 101.5, "mean_absolute_difference_in_changes_between_members_as_percent_of_their_mean_size": 33.3}, "ωB97M-V on a cluster against r²SCAN+rVV10": {"on_each_member's_sign": {"agree": 3, "disagree": 0}, "on_each_pair's_order": {"agree": 0, "disagree": 0, "too_close_to_tell": 3}, "mean_difference": 0.0233, "mean_absolute_difference_as_percent_of_the_mean_size": 10.8, "mean_absolute_difference_in_changes_between_members_as_percent_of_their_mean_size": 83.3}}}, {"quantity": "the reaction energy, in eV", "methods_and_checks": ["Plane-wave PAW DFT on slabs in VASP 6.6.1, with no zero-point terms. A learned potential proposed the structures, r²SCAN+rVV10 converged them, and any other method is a single point on those. Where 17 saddles from the same search were set against experiments, mostly for small molecules on silicon and metals, r²SCAN+rVV10's energy from the gas was off by 0.38 eV on average (70% of their mean size), and too low in 16. Against seven measured activation energies of eliminations from silanes, halodisilanes and germanes in the gas, r²SCAN+rVV10 with zero-point terms was off by 0.18 eV on average (8%), and missed our mark on the changes between like reactions (0.28 eV off, or about 100% of their mean size). On those molecules ωB97M-V (7%) and CCSD(T) (5%) met our marks. The highest step of one atom's removal didn't predict the measured activation energies of eight whole etches of Si and SiO₂, and missed our mark. Three of those, all by halogens or their atoms, had a stage for which no path to a stable product was found, and the other five were off by 0.8 eV on average (about 80%). These checks, and any counts of repeated searches, are from calculations in our DFT code, another code. The quickest 26 of 28 steps that were searched afresh in both codes had the same sort of outcome, though in one a search found only a part of the path. Their r²SCAN+rVV10 barriers and other energies differed by a mean 0.018 eV (under 2%), and by at most 0.05 eV but for two reaction energies (0.13 and 0.28 eV), whose searches probably found different products. The other 2 weren't compared. RPBE has no dispersion term, so can put a state that dispersion binds, as it does a large adsorbed molecule, far too high. The methods' agreement is therefore also counted without it. A value “on a cluster” is a hybrid's on the slab, corrected to the named method on a cluster that is cut from it, and so isn't independent of that hybrid's."], "members": [{"member": "HCl", "r²SCAN+rVV10": -0.51, "CCSD(T) on a cluster": -0.39, "HSE06-D3(BJ)": -0.29, "rev-vdW-DF2": -0.41, "RPBE": -0.73, "ωB97M-V on a cluster": -0.44}, {"member": "HF", "r²SCAN+rVV10": -0.96, "CCSD(T) on a cluster": -0.88, "HSE06-D3(BJ)": -0.66, "rev-vdW-DF2": -0.82, "RPBE": -1.12, "ωB97M-V on a cluster": -0.89}, {"member": "H₂O", "r²SCAN+rVV10": -0.55, "CCSD(T) on a cluster": -0.46, "HSE06-D3(BJ)": -0.28, "rev-vdW-DF2": -0.43, "RPBE": -0.71, "ωB97M-V on a cluster": -0.49}], "agreement": {"margin": 0.03, "all methods but CCSD(T) on a cluster and RPBE and ωB97M-V on a cluster": {"on_each_member's_sign": {"agree": 3, "disagree": 0}, "on_each_pair's_order": {"agree": 2, "disagree": 0, "too_close_to_tell": 1}}, "all methods": {"on_each_member's_sign": {"agree": 3, "disagree": 0}, "on_each_pair's_order": {"agree": 2, "disagree": 0, "too_close_to_tell": 1}}, "HSE06-D3(BJ) against r²SCAN+rVV10": {"on_each_member's_sign": {"agree": 3, "disagree": 0}, "on_each_pair's_order": {"agree": 2, "disagree": 0, "too_close_to_tell": 1}, "mean_difference": 0.263, "mean_absolute_difference_as_percent_of_the_mean_size": 39.1, "mean_absolute_difference_in_changes_between_members_as_percent_of_their_mean_size": 17.8}, "rev-vdW-DF2 against r²SCAN+rVV10": {"on_each_member's_sign": {"agree": 3, "disagree": 0}, "on_each_pair's_order": {"agree": 2, "disagree": 0, "too_close_to_tell": 1}, "mean_difference": 0.12, "mean_absolute_difference_as_percent_of_the_mean_size": 17.8, "mean_absolute_difference_in_changes_between_members_as_percent_of_their_mean_size": 8.9}, "CCSD(T) on a cluster against r²SCAN+rVV10": {"on_each_member's_sign": {"agree": 3, "disagree": 0}, "on_each_pair's_order": {"agree": 3, "disagree": 0}, "mean_difference": 0.0967, "mean_absolute_difference_as_percent_of_the_mean_size": 14.4, "mean_absolute_difference_in_changes_between_members_as_percent_of_their_mean_size": 8.9}, "RPBE against r²SCAN+rVV10": {"on_each_member's_sign": {"agree": 3, "disagree": 0}, "on_each_pair's_order": {"agree": 2, "disagree": 0, "too_close_to_tell": 1}, "mean_difference": -0.18, "mean_absolute_difference_as_percent_of_the_mean_size": 26.7, "mean_absolute_difference_in_changes_between_members_as_percent_of_their_mean_size": 13.3}, "ωB97M-V on a cluster against r²SCAN+rVV10": {"on_each_member's_sign": {"agree": 3, "disagree": 0}, "on_each_pair's_order": {"agree": 3, "disagree": 0}, "mean_difference": 0.0667, "mean_absolute_difference_as_percent_of_the_mean_size": 9.9, "mean_absolute_difference_in_changes_between_members_as_percent_of_their_mean_size": 2.2}}}]}